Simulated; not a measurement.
{"film": "amorphous In₂O₃", "defect": "two H in an oxygen vacancy", "method": "Plane-wave PAW DFT in VASP 6.6.1, with the potentials In_d, Ga_d_GW, Zn, O and H, at 450 eV, in a periodic amorphous cell of about 72 metal atoms, made self-consistent at the one k-point (¼, ¼, ¼). Each run begins with a rough one in PBEsol, which in a charged cell gives a BRMIX warning, as it starts from neutral atoms. Every run is a single point at a structure that r²SCAN relaxed in our DFT code, in a cell that a learned potential had quenched. A defect's structure is a minimum from a search about one site. It needn't be the lowest there, nor its charge the stable one. The cell has one defect for about 100 O, and a uniform background cancels any charge. Its O are matched to the perfect film's by the least movement, which also names any vacant site, and a distance from the defect is from the nearest of that site and its H. r²SCAN and LAK are meta-GGAs, and HSE06 is a screened hybrid. A quadrupole coupling, as NMR sees it, is C_Q = eQV_zz/h, where V_zz is the largest principal value in size of the electric field gradient at the nucleus, with the atoms at rest and no spin. η is that tensor's asymmetry, from 0 to 1, and near 1 the sign of C_Q means little. Q is 2.85783 for ²H, −25.58 for ¹⁷O, 772 for ¹¹⁵In, 107 for ⁷¹Ga and 122 for ⁶⁷Zn, in mb (Pyykkö, Mol. Phys. 116, 1328, 2018), the last good to 8%. The cores are frozen, so their polarisation is left out. The atoms described are any H, any hydroxyl's O, the nearest metal to any H on metal and, where electrons are trapped, the nearby metal or pair of metals whose spheres gain most s electrons in r²SCAN. Beside an H, those must also match the metals that hold the electrons in our DFT code. If that leaves no O or no metal, the most changed one is added, which is that within 4 Å whose 1s level the defect moves most, up or down. In, Ga and Zn count as bonded to O within 2.65, 2.35 and 2.5 Å, and to H within 2.45, 2.2 and 2.25, and H to O within 1.3.", "film's_making": "The film is modelled by 7 cubic, periodic and stoichiometric cells of 180 atoms, with no surface and no hydrogen of their own. A learned potential cooled each from a melt, at 30 K/ps from 1,900 to 700 K, at no pressure. Most compositions were cooled more slowly, but those like this one then tend to crystallise. 5 more of this film's cells were dropped for beginning to crystallise. r²SCAN relaxed the cells to zero pressure, though a cube keeps a shear stress of about 1 GPa, and aged them: it put a vacancy (neutral, and +2) or a proton at each O, or a hydride beside each metal atom, relaxed, undid that and relaxed again, and kept any form that was over 0.04 eV lower with no O–O or metal–metal bond. A wider search can still find lower ones. A sputtered or ALD film isn't made so, and its structure may differ.", "known_errors": "Against PySCF's r²SCAN with all electrons in 11 small molecules, the gradients at In, Ga and Zn were on average 10 to 12% too small with the usual potentials, and 2 to 4% with semicore ones, which free the next s and p shells. With either they were about 4% too small at O, and 3% too large at H. In four cells of amorphous InGaZnO₄, semicore potentials raised In's by 10%, Ga's by 9% and Zn's by 4%. No value here is corrected for that. In five defects' cells with the usual potentials, a cutoff of 600 eV or four k-points moved an element's in r²SCAN by under 1% on average. No larger cell was tried, and no second code has repeated a film.", "lab_check": "Against seven measured couplings of Zn, Ga and O in crystalline oxides and hydroxides, r²SCAN's median miss was 20%, which misses our bar of 15%, LAK's 20% and HSE06's 18%. r²SCAN's were 20 to 26% too small at three Ga, 43% at the one Zn, and up to 17% too large at three O. With semicore potentials, which we tried afterwards, its median miss was 18%. We found none at In or H, or in a film.", "series": "Quadrupole couplings: pairs of H in oxygen vacancies in amorphous In₂O₃", "cell": {"name": "cell 1, site 115", "atoms_with_no_defect": "In72 O108", "side_Å": 13.46, "film's_density_g/cm³": 6.77}, "charge": "+2", "hydrogen_is": "one H on metal and a hydroxyl", "metals_about_the_vacant_site_in_the_perfect_film": "In4", "atoms_within_4_Å_of_the_defect_or_described_below,_by_their_numbers_in_this_cell,_xyz_in_Å": "the vacant site: 0.05 -0.15 -0.75; H 179: 0.00 0.00 0.00; H 180: -2.00 -2.05 -0.51; O 108: -2.60 -2.53 0.10; In 38: -0.87 1.30 1.04; In 6: 1.88 0.83 -0.45; O 91: -0.29 -3.57 -1.43; O 117: -3.51 -1.03 -2.27; O 157: 1.09 1.65 -2.23; In 20: -1.66 -4.58 -0.14; In 29: -4.57 -1.83 -0.61; O 146: -0.09 -2.60 1.25; In 15: -1.92 -2.16 2.18; O 78: 0.66 2.61 0.22; O 147: 2.43 -1.09 0.55; In 37: -0.09 0.40 -3.54; In 50: 1.29 -2.78 -0.28; O 156: -1.67 -0.03 2.51; O 166: -2.19 2.08 -0.41; O 100: -4.38 0.11 0.03; O 126: -1.72 1.56 -2.93; O 129: 1.07 -1.33 -3.82; In 67: -0.64 3.10 -1.69; In 4: -3.47 0.98 -1.71; O 124: 3.01 1.62 1.20; O 150: -2.39 -4.76 1.93; In 16: -3.26 -2.00 -4.05; O 174: -5.41 -3.40 -1.60; O 142: -5.46 -2.90 1.07; O 98: -3.14 -5.75 -0.95; O 86: -1.49 2.88 2.22; O 138: 3.86 0.59 -1.32", "about_this_form": ["The perfect film here is a lower form of the cell, to which the search for this defect led."], "nuclei": [{"nucleus": "²H of atom 179", "is": "an H on metal", "neighbours_(and_how_many_O_each_metal_has)": "In at 1.88 Å (4 O), In at 2.10 Å (5 O); nearest O at 2.70 and 2.72 Å", "C_Q_MHz": {"r²SCAN": 0.033, "LAK": 0.035, "HSE06": 0.034}, "η": {"r²SCAN": 0.73, "LAK": 0.72, "HSE06": 0.72}}, {"nucleus": "²H of atom 180", "is": "a hydroxyl's H", "neighbours_(and_how_many_O_each_metal_has)": "nearest O at 0.972 and 2.46 Å; its O has In at 2.21 Å (5 O), In at 2.22 Å (5 O), In at 2.28 Å (5 O)", "C_Q_MHz": {"r²SCAN": 0.283, "LAK": 0.283, "HSE06": 0.285}, "η": {"r²SCAN": 0.01, "LAK": 0.01, "HSE06": 0.0}}, {"nucleus": "¹⁷O of atom 108", "is": "a hydroxyl's O", "neighbours_(and_how_many_O_each_metal_has)": "In at 2.21 Å (5 O), In at 2.22 Å (5 O), In at 2.28 Å (5 O); H at 0.972 Å", "from_the_defect_Å": 0.97, "in_the_perfect_film": "In at 2.07 Å (5 O), In at 2.08 Å (5 O), In at 2.10 Å (6 O)", "moved_from_there_Å": 0.6, "in_the_perfect_film_in_r²SCAN": {"C_Q_MHz": 3.94, "η": 0.07}, "C_Q_MHz": {"r²SCAN": -5.93, "LAK": -6.23, "HSE06": -5.87}, "η": {"r²SCAN": 0.04, "LAK": 0.08, "HSE06": 0.02}}, {"nucleus": "¹¹⁵In of atom 38", "is": "the nearest metal to an H on metal", "neighbours": "O at 2.06, 2.11, 2.14 and 2.17 Å; H at 1.88 Å; nearest metal In at 3.17 Å", "from_the_defect_Å": 1.88, "in_the_perfect_film": "O at 2.09, 2.11, 2.13, 2.15 and 2.29 Å; nearest metal In at 3.13 Å", "moved_from_there_Å": 0.2, "in_the_perfect_film_in_r²SCAN": {"C_Q_MHz": 159, "η": 0.86}, "C_Q_MHz": {"r²SCAN": 268, "LAK": 265, "HSE06": 282}, "η": {"r²SCAN": 0.75, "LAK": 0.76, "HSE06": 0.75}}], "other_atoms_within_4_Å": {"columns": "the atom (and its neighbours), its distance from the defect in Å, C_Q in MHz in the perfect film in r²SCAN, the same here in r²SCAN, LAK and HSE06, and η here in r²SCAN", "rows": ["In 6 (5 O and 1 H, was 6 O) 2.10 -174 -196 -194 -206 0.74", "O 91 (In3) 2.46 5.04 4.87 4.50 5.10 0.18", "O 117 (In3) 2.54 4.91 4.17 3.61 4.52 0.68", "O 157 (In4) 2.56 2.89 3.43 3.28 3.55 0.25", "In 20 (5 O, was 6 O) 2.58 176 117 116 123 0.85", "In 29 (5 O) 2.58 196 350 348 372 0.77", "O 146 (In3, was In4) 2.65 3.21 4.86 4.44 5.15 0.51", "In 15 (5 O) 2.70 246 -234 -234 -247 0.61", "O 78 (In4) 2.70 -3.26 -2.41 -2.25 -2.54 0.70", "O 147 (In4) 2.72 -2.92 2.97 2.80 3.04 0.86", "In 37 (5 O, was 6 O) 2.85 199 183 180 193 0.53", "In 50 (5 O) 2.95 180 279 276 294 0.51", "O 156 (In4) 3.01 -1.18 0.98 0.95 1.00 0.46", "O 166 (In4) 3.05 1.89 1.65 1.57 1.70 0.62", "O 100 (In3) 3.26 3.96 4.13 3.66 4.43 0.34", "O 126 (In4) 3.29 -2.56 -2.25 -2.11 -2.37 0.41", "O 129 (In3) 3.45 4.53 4.87 4.50 5.15 0.36", "In 67 (7 O) 3.45 95 102 102 107 0.71", "In 4 (5 O) 3.58 197 164 160 173 0.90", "O 124 (In4) 3.63 -1.54 -1.78 -1.67 -1.87 0.41", "O 150 (In3, was In4) 3.66 2.04 2.27 2.07 2.48 0.31", "In 16 (5 O) 3.76 213 191 189 202 0.68", "O 174 (In4) 3.83 1.79 -1.71 -1.53 -1.85 0.88", "O 142 (In4) 3.89 -2.88 3.54 3.36 3.67 0.60", "O 98 (In3) 3.89 4.10 4.12 3.81 4.35 0.77", "O 86 (In3) 3.93 4.43 4.72 4.37 4.96 0.34", "O 138 (In4) 3.93 -3.07 -2.70 -2.55 -2.80 0.88"]}, "run_times": ["r²SCAN ground state, with core levels and field gradients, in VASP, 2 runs (180 to 181 atoms): 515 to 692 s each on 16 vCPUs (AMD EPYC).", "LAK ground state, with core levels and field gradients, in VASP (181 atoms): 902 s on 16 vCPUs (AMD EPYC).", "HSE06 ground state, with core levels and field gradients, in VASP (181 atoms): 2,555 s on 16 vCPUs (AMD EPYC)."]}